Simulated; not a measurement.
{"formula": "MnPd5P", "space_group": "P4/mmm", "property": "plasma frequency and Fermi velocity", "method": {"name": "r²SCAN", "program": "The DFT code and BoltzTraP2 26.3.1", "known_error": "In our tests on 28 metals, its plasma frequencies missed the measured ones by 13% in the median and were mostly too high, most of all in the magnets Fe and FeSn, at 1.7 and 2.6 times the measured."}, "notes": ["BoltzTraP2 interpolated the bands from 192 irreducible k-points. The sums over the Fermi surface are at 300 K, without spin–orbit coupling. The plasma frequency is Drude's, unscreened. All electrons are taken to have one mean free path λ, which isn't calculated. Correlations that make electrons heavier are left out.", "These are the figures of the magnetic order that is given, and can change much with that order.", "The remaining notes are on the crystal's structure and ground state.", "r²SCAN can give a metal moments that are too large, or that the real one lacks, and can choose the wrong order."], "structure": {"cell": {"a": 3.904, "c": 6.85}, "sites": [["Mn", "1a", 0, 0, 0], ["Pd", "1c", 0.5, 0.5, 0], ["Pd", "4i", 0, 0.5, 0.2937], ["P", "1d", 0.5, 0.5, 0.5]], "relaxed_in": "r²SCAN", "starting_structure": "a calculated one, made by putting other elements into a structure from the Materials Project or the Crystallography Open Database and relaxing it with the learned potential PET-OMat"}, "values": {"plasma_frequency_eV": 4.65, "rms_fermi_velocity_1e5_m_per_s": 7.1, "resistivity_times_mean_free_path_1e-16_ohm_m2": 16.7, "lowest_plasma_frequency_eV": 4.43, "highest_plasma_frequency_eV": 5.07, "resistivity_times_mean_free_path_along_best_axis_1e-16_ohm_m2": 13.3, "resistivity_times_mean_free_path_along_worst_axis_1e-16_ohm_m2": 19.1, "spin_polarisation_of_current_percent": 39}, "ground_state": {"method": "r²SCAN", "program": "dft", "energy_above_hull_meV_per_atom": 0, "magnetic_order": "ferromagnetic"}, "notes_on_the_results": {"notes": ["The plasma frequency is 4.43 eV in the ab plane and 5.07 along c, with a root mean square of 4.65.", "The resistivity times λ is 19.1 × 10⁻¹⁶ Ω m² in the ab plane and 13.3 along c, with a harmonic mean of 16.7.", "The mean plasma frequency is 3.88 eV for the majority spin and 2.57 eV for the minority spin, which add in squares. In these sums the two spins have 0.17 and 0.08 states per eV and atom, with root-mean-square velocities of 7.21 and 6.87 × 10⁵ m/s. With one relaxation time, the current's spin polarisation is 39%, in favour of the majority spin."]}, "run_times": {"this_property": ["r²SCAN single point with band energies, 3 runs (7 atoms, 968 k-points, spin-polarised): from 10 s (bands at 84 k-points) to 20 s (bands at 320 k-points) on 16 vCPUs (AMD EPYC), summing to 45 s.", "BoltzTraP2, band interpolation and Boltzmann transport, 2 runs (7 atoms, 8 bands): 18 s (84 irreducible k-points) and 20 s (192 irreducible k-points) on 4 vCPUs (AMD EPYC).", "Together these used 15 vCPU-minutes."]}}